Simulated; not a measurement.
{"conductor": "Ru (hcp)", "boundary": "(11-22)[1-100] symmetric tilt boundary", "disorientation_deg": 65, "guest": "Al", "series": ["The resistance that guests add to the (11-22)[1-100] symmetric tilt boundary of Ru (hcp)", "The resistance that Al adds to conductors' grain boundaries"], "method": "Landauer transmission at zero bias between two semi-infinite perfect crystals, from plane-wave PAW DFT in our DFT code, in r²SCAN, PBEsol and LAK (the meta-GGA of Lebeda, Aschebrock and Kümmel), all on one structure. The junction's potential comes from a slab of 86 atoms, with about 15 Å or more of each crystal, k-points that span 38 Å or more, a Gaussian smearing of 0.1 eV and no search for lower electronic states. Each crystal's potential comes from a bulk run of its own. The plane waves fade out smoothly around 450 eV in r²SCAN, 360 eV in PBEsol and 570 eV in LAK. The conductance per area, G, is averaged over the electrons' energies at 300 K, with the atoms at rest, and is summed over 805 inequivalent k-points in r²SCAN, which the program refined. With G₁ and G₂ the perfect crystals' ballistic conductances, the specific resistance is 1/G − (1/G₁ + 1/G₂)/2, a formula that takes the arriving electrons' directions to be randomised. 1 fΩ m² is 10⁻¹⁵ Ω m². Those sizes and methods are of the cell with 4.23 guests per nm². The clean boundary has the same cutoffs, in its own repeat.", "structure_found_by": "The clean boundary is flat, ordered and at 0 K. 2,347 trials on interatomic potentials, ranked by the learned potential PET-MAD, proposed its forms. r²SCAN relaxed the best in a periodic bicrystal, whose boundaries are about 13 Å apart, and this is the lowest that ended soundly, or the simplest that ties with it. It was then set between two perfect crystals at r²SCAN's lattice, which were held at the offset of that bicrystal's grains, and r²SCAN relaxed the 20 Å between them again, in a slab with about 7 Å or more of each. At 1.06 guests per nm², a learned potential proposed the guest's sites, r²SCAN relaxed 4 of them, and the lowest sound one was taken. Each denser cell starts from that site in a smaller repeat, with no new search, so it needn't be the lowest form at its coverage, and whether it would form wasn't calculated. Every cell was relaxed as a bicrystal with guests at one of its two boundaries, whose grains could part and slide, and then between perfect crystals as the clean one was. The guests are an ordered array, and not a random one. The dilute guest had no moment over 0.1 μB, so no cell has spin.", "tests": "On 15 ordered grain boundaries in 11 conductors, 25 Å of each crystal in the slab changed the resistance by at most 0.5%. Relaxing a region about 10 Å thicker around each of those boundaries changed its resistance by at most 2%. As a second code, SIESTA with TBtrans repeated 200 of our smaller ordered boundaries in PBEsol, on the same structures and by the same formula. Of those, 95 had a guest, and 183 were drawn at random. It gave no result on 2 more. Our DFT code's whole resistance differed from SIESTA's by a median 1.3%, and by at most 20%. In seven null tests, in which the guest was the host's own atom in a shaken supercell, the resistance came within 1.5% of the clean boundary's, and our margin for a real change is twice that. Without the refined run, what the guests add in the main method moved by a median 0.2% of the clean boundary's resistance, and by at most 3%, in 51 cells of 19 cases. A null test at copper's coherent twin was then 3.6% off, so without that run the margin is 7% at a boundary that reflects under a tenth.", "lab_check": "We found no usable measurement of what a known amount of an impurity adds to a boundary's resistance. On elemental metals' clean boundaries this method missed its lab check, as in earlier studies, since real polycrystals resisted up to several times as much.", "the_dilute_site": {"about": "In r²SCAN, PBEsol and RPBE, on r²SCAN's structures, scaled to each method's lattice, at a fixed length and at 0 K. A negative energy favours the boundary over the guest's lowest site in the bulk. In 20 tests, twice the area moved such an energy by about 0.04 eV on average (3 to 6% of the mean size), and by 0.2 eV at most. The lab check above isn't of these energies.", "sort": "in place of Ru", "distance_from_the_boundary's_plane_A": 0.0}, "by_coverage": [{"guests_per_nm2": 1.06, "guests'_spacing_along_their_rows_and_between_those_A": [10.1, 9.3], "doubts": ["Some of these results are doubtful; see the notes after them."], "results": {"r²SCAN": {"specific_resistance_fOhm_m2": 0.486, "conductance_per_fOhm_m2": 0.9254, "perfect_crystal's_ballistic_conductance_per_fOhm_m2": 1.68, "percent_of_channels_reflected": 45.0, "program's_estimate_of_the_k_sum's_error_in_the_conductance_percent": 0.9}, "PBEsol": {"specific_resistance_fOhm_m2": 0.487, "conductance_per_fOhm_m2": 0.9213, "perfect_crystal's_ballistic_conductance_per_fOhm_m2": 1.67, "percent_of_channels_reflected": 44.9, "program's_estimate_of_the_k_sum's_error_in_the_conductance_percent": 0.9}, "LAK": {"specific_resistance_fOhm_m2": 0.488, "conductance_per_fOhm_m2": 0.925, "perfect_crystal's_ballistic_conductance_per_fOhm_m2": 1.69, "percent_of_channels_reflected": 45.1, "program's_estimate_of_the_k_sum's_error_in_the_conductance_percent": 0.9}}, "clean_boundary's_specific_resistance_fOhm_m2": {"r²SCAN": 0.392, "PBEsol": 0.393, "LAK": 0.394}, "added_resistance_fOhm_m2": {"r²SCAN": 0.094, "PBEsol": 0.094, "LAK": 0.094}, "added_as_percent_of_the_clean": {"r²SCAN": 24, "PBEsol": 24, "LAK": 24}, "agreement": "All 3 methods with a value have it raise the resistance, by 24%.", "in_r²SCAN": {"guest's_neighbours_within_1.25_times_its_shortest_bonds_A": {"Ru": [2.63, 2.72, 2.72, 2.72, 2.72, 2.73, 2.73, 2.73, 2.73, 2.74, 2.79, 2.79]}, "widening_over_the_clean_boundary_A": 0.0, "grains'_slide_from_the_start_A": 0.0, "largest_change_in_a_distance_under_3.5_A_from_the_start_A": 0.0, "guest's_Bader_charge_e": 1.96}, "notes_on_the_results": {"doubts": ["In r²SCAN and PBEsol and LAK this cell or the clean one lacks the second, refined self-consistent run, so their difference is less sure."]}}, {"guests_per_nm2": 4.23, "guests'_spacing_along_their_rows_and_between_those_A": [4.7, 5.0], "doubts": ["Some of these results are doubtful; see the notes after them."], "results": {"r²SCAN": {"specific_resistance_fOhm_m2": 0.627, "conductance_per_fOhm_m2": 0.8182, "perfect_crystal's_ballistic_conductance_per_fOhm_m2": 1.68, "percent_of_channels_reflected": 51.3, "program's_estimate_of_the_k_sum's_error_in_the_conductance_percent": 0.8}, "PBEsol": {"specific_resistance_fOhm_m2": 0.629, "conductance_per_fOhm_m2": 0.8146, "perfect_crystal's_ballistic_conductance_per_fOhm_m2": 1.67, "percent_of_channels_reflected": 51.2, "program's_estimate_of_the_k_sum's_error_in_the_conductance_percent": 0.8}, "LAK": {"specific_resistance_fOhm_m2": 0.632, "conductance_per_fOhm_m2": 0.8161, "perfect_crystal's_ballistic_conductance_per_fOhm_m2": 1.68, "percent_of_channels_reflected": 51.6, "program's_estimate_of_the_k_sum's_error_in_the_conductance_percent": 0.8}}, "clean_boundary's_specific_resistance_fOhm_m2": {"r²SCAN": 0.392, "PBEsol": 0.393, "LAK": 0.394}, "added_resistance_fOhm_m2": {"r²SCAN": 0.235, "PBEsol": 0.235, "LAK": 0.238}, "added_as_percent_of_the_clean": {"r²SCAN": 60, "PBEsol": 60, "LAK": 61}, "agreement": "All 3 methods with a value have it raise the resistance, by 60% to 61%.", "in_r²SCAN": {"guest's_neighbours_within_1.25_times_its_shortest_bonds_A": {"Ru": [2.62, 2.69, 2.7, 2.7, 2.71, 2.71, 2.72, 2.72, 2.73, 2.73, 2.76, 2.76]}, "widening_over_the_clean_boundary_A": 0.0, "grains'_slide_from_the_start_A": 0.01, "largest_change_in_a_distance_under_3.5_A_from_the_start_A": 0.04, "guest's_Bader_charge_e": 2.01}, "notes_on_the_results": {"doubts": ["In r²SCAN and PBEsol and LAK this cell or the clean one lacks the second, refined self-consistent run, so their difference is less sure."]}}], "the_boundary": {"about": "In r²SCAN, for the clean boundary in the periodic bicrystal. A bond joins atoms within 3.24 Å. An atom is disturbed if its neighbours lie, as a root mean square, over a tenth of the shortest bond from their places in either grain.", "lattice_constants_A": [2.704, 2.704, 4.262], "energy_J_m2": 0.768, "excess_volume_A3_per_A2": 0.13, "repeat's_area_A2": 23.6, "the_boundary's_plane_is": "a mirror", "disturbed_atoms_per_nm2": 25.4, "net_bonds_missing_per_nm2": 8.5, "shortest_distances_A": {"bicrystal": {"Ru–Ru": 2.5}, "bulk": {"Ru–Ru": 2.64}}}, "structure_at_4.23_guests_per_nm2": {"guest's_place_among_the_atoms_between_counted_from_0": 16, "repeat_in_the_plane_A": [[4.6836, 0.0, 0.0], [0.0, 5.0477, 0.0]], "lower_crystal": {"fills_the_heights_below_A": 2.92, "vectors_A": [[4.6836, 0.0, 0.0], [0.0, 5.0477, 0.0], [-2.3418, 0.7243, 1.1417]], "atoms_A": [["Ru", 3.903, 3.427, 5.774], ["Ru", 5.464, 1.627, 6.916]]}, "atoms_between_A": [["Ru", 3.123, 4.505, 3.489], ["Ru", 3.902, 1.979, 3.488], ["Ru", 0.78, 0.183, 4.635], ["Ru", 1.561, 2.71, 4.635], ["Ru", 3.125, 0.912, 5.77], ["Ru", 3.901, 3.431, 5.776], ["Ru", 0.777, 1.622, 6.91], ["Ru", 1.562, 4.15, 6.912], ["Ru", 3.126, 2.356, 8.061], ["Ru", 3.903, 4.882, 8.066], ["Ru", 1.563, 0.564, 9.179], ["Ru", 0.781, 3.075, 9.192], ["Ru", 3.108, 3.81, 10.359], ["Ru", 3.927, 1.256, 10.368], ["Ru", 0.784, 4.511, 11.418], ["Ru", 1.562, 1.984, 11.449], ["Al", 3.94, 2.657, 12.687], ["Ru", 3.12, 0.167, 12.687], ["Ru", 1.562, 1.983, 13.926], ["Ru", 0.783, 4.51, 13.957], ["Ru", 3.927, 1.255, 15.007], ["Ru", 3.108, 3.809, 15.016], ["Ru", 0.781, 3.074, 16.183], ["Ru", 1.562, 0.563, 16.196], ["Ru", 3.903, 4.88, 17.309], ["Ru", 3.125, 2.355, 17.314], ["Ru", 1.561, 4.149, 18.463], ["Ru", 0.776, 1.62, 18.465], ["Ru", 3.9, 3.429, 19.599], ["Ru", 3.124, 0.91, 19.604], ["Ru", 1.56, 2.708, 20.74], ["Ru", 0.779, 0.182, 20.74], ["Ru", 3.901, 1.977, 21.887], ["Ru", 3.121, 4.503, 21.886]], "upper_crystal": {"fills_the_heights_above_A": 22.455, "vectors_A": [[-4.6836, 0.0, 0.0], [0.0, -5.0477, 0.0], [2.3418, -0.7243, 1.1417]], "atoms_A": [["Ru", 5.463, 1.625, 18.459], ["Ru", 3.901, 3.424, 19.601]]}}, "run_times": ["r²SCAN relaxation between two leads, in our DFT code (58 atoms): 11 s on one H200.", "r²SCAN relaxation of a bicrystal and its third vector, in our DFT code, 2 runs (176 atoms): 48 to 626 s each on 32 vCPUs (AMD EPYC, Intel Xeon).", "r²SCAN relaxation between two leads, in our DFT code, 2 runs (58 to 232 atoms): 64 to 867 s each on 32 vCPUs (AMD EPYC, Intel Xeon).", "r²SCAN transmission in our DFT code, 2 runs (86 to 344 atoms): 84 to 634 s each on one H100.", "PBEsol transmission in our DFT code, 3 runs (86 to 344 atoms): 49 to 586 s each on one H100.", "LAK transmission in our DFT code, 2 runs (86 to 344 atoms): 87 to 784 s each on one H100.", "r²SCAN transmission in our DFT code (86 atoms): 382 s on 32 vCPUs (Intel Xeon).", "LAK transmission in our DFT code (86 atoms): 782 s on 32 vCPUs (AMD EPYC 9755).", "r²SCAN relaxation of a bicrystal and its third vector, in our DFT code, 2 runs (44 atoms): 20 to 99 s each on 16 vCPUs (AMD EPYC)."]}